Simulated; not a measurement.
{"formula": "Na4Ca2SnAs4", "space_group": "Cc", "property": "relaxed structure and formation energy", "method": {"name": "r²SCAN+rVV10", "program": "dft"}, "notes": ["A learned potential took the relaxation's first steps, and DFT finished it. No distortion of lower symmetry was looked for, except any that an order of spins or orbitals brings, so the crystal may be unstable against one.", "The values with spin–orbit coupling rest on a further run, with no atom moved. All the others leave it out.", "The hull is built from a list of measured and predicted phases of these elements, in the same method. Most of those were relaxed by a learned potential and then loosely by DFT, which in a few left the potential's cell as it was.", "A label such as Na1 counts that element's sites, in the structure's order.", "Our list of phases has no other structure of this formula, so none was compared."], "caution": "Some of these results are doubtful; see the notes after them.", "structure": {"cell": {"a": 9.566, "b": 16.593, "c": 7.23, "beta": 92.47}, "sites": [["Na", "4a", 0, 0.0738, 0], ["Na", "4a", 0.0719, 0.4227, 0.5554], ["Na", "4a", 0.0807, 0.2314, 0.6978], ["Na", "4a", 0.2911, 0.3535, 0.0254], ["Ca", "4a", 0.2808, 0.0253, 0.6995], ["Ca", "4a", 0.4959, 0.2366, 0.707], ["Sn", "4a", 0.2927, 0.1668, 0.3204], ["As", "4a", 0.0053, 0.4119, 0.961], ["As", "4a", 0.0666, 0.0907, 0.4116], ["As", "4a", 0.2809, 0.313, 0.4342], ["As", "4a", 0.2899, 0.1627, 0.9594]], "relaxed_in": "r²SCAN+rVV10", "before_relaxation": {"source": "a guess, made by putting other elements into another crystal's structure, and relaxing or resizing it with learned potentials", "space_group": "Cc", "cell": {"a": 9.623, "b": 16.69, "c": 7.262, "beta": 92.57}, "sites": [["Na", "4a", 0, 0.0745, 0], ["Na", "4a", 0.0696, 0.4224, 0.5546], ["Na", "4a", 0.0796, 0.2309, 0.6965], ["Na", "4a", 0.2891, 0.3543, 0.0264], ["Ca", "4a", 0.2794, 0.0254, 0.6985], ["Ca", "4a", 0.4925, 0.2361, 0.7073], ["Sn", "4a", 0.2906, 0.1672, 0.3169], ["As", "4a", 0.0014, 0.4118, 0.959], ["As", "4a", 0.0657, 0.091, 0.4091], ["As", "4a", 0.2785, 0.3127, 0.4324], ["As", "4a", 0.2886, 0.1618, 0.9568]]}}, "values": {"formation_energy_eV_per_atom": -0.809, "energy_above_hull_meV_per_atom": 0, "cohesive_energy_eV_per_atom": 3.05, "band_gap_eV": 0.79, "gap_is_direct": true, "least_direct_gap_eV": 0.79, "density_g_per_cm3": 3.42, "volume_Å3_per_atom": 26.06, "magnetic_order": "none", "formation_energy_with_spin_orbit_eV_per_atom": -0.809, "band_gap_with_spin_orbit_eV": 0.76, "least_direct_gap_with_spin_orbit_eV": 0.76, "dimensions_of_bonding": 3, "is_polar": true, "nearest_neighbours_Å": {"Sn–As": 2.56, "Na–As": 2.84, "Ca–As": 2.95}, "neighbours": {"Na1 and Na2": "4 As at 2.84 to 3.17 Å [NaAs₄, with angles of 84 to 139°]", "Na3": "6 As at 2.93 to 3.66 Å, 4 Na at 3.30 to 3.65 Å, 2 Sn at 3.38 and 3.63 Å and 1 Ca at 3.64 Å [NaAs₆ octahedron, uneven bonds, angles 72 to 99°]", "Na4": "4 As at 2.92 to 3.20 Å [NaAs₄, with angles of 86 to 134°]", "Ca1": "6 As at 2.95 to 3.57 Å, 1 Sn at 3.31 Å and 2 Na at 3.42 and 3.46 Å [CaAs₆ octahedron, uneven bonds, angles 75 to 99°]", "Ca2": "5 As at 3.01 to 3.28 Å and 1 Sn at 3.33 Å [1 more As at 3.79 Å]", "Sn": "4 As (1 at 2.56, 1 at 2.59 and 2 at 2.61 Å) and 2 Ca at 3.31 and 3.33 Å [SnAs₄ tetrahedron, angles 105 to 113°]", "As1": "1 Sn at 2.59 Å, 4 Na (3 at 2.89 to 3.03 and 1 at 3.64 Å) and 3 Ca (1 at 3.00, 1 at 3.04 and 1 at 3.37 Å)", "As2": "1 Sn at 2.61 Å, 4 Na at 2.88 to 3.12 Å and 3 Ca (1 at 3.06, 1 at 3.24 and 1 at 3.28 Å)", "As3": "1 Sn at 2.56 Å, 5 Na (4 at 2.84 to 3.07 and 1 at 3.48 Å) and 2 Ca at 3.06 and 3.23 Å", "As4": "1 Sn at 2.61 Å, 4 Na at 2.93 to 3.20 Å and 3 Ca (1 at 2.95, 1 at 3.01 and 1 at 3.57 Å)"}, "shortest_distances_of_other_pairs_Å": {"Ca–Ca": 3.71}, "lowest_mixture_of_other_formulas": [{"formula": "Na5SnAs3", "space_group": "P2_1/c", "share_of_atoms": 0.647, "formation_energy_eV_per_atom": -0.55, "structure_is_from": "the Materials Project"}, {"formula": "Ca5As4", "space_group": "Cmce", "share_of_atoms": 0.305, "formation_energy_eV_per_atom": -1.366, "structure_is_by_analogy": true}, {"formula": "CaSnAs", "space_group": "P4/nmm", "share_of_atoms": 0.036, "formation_energy_eV_per_atom": -0.88, "structure_is_from": "Alexandria"}, {"formula": "Na7Sn12", "space_group": "P-1", "share_of_atoms": 0.011, "formation_energy_eV_per_atom": -0.226, "structure_is_from": "the Materials Project"}], "energy_above_that_mixture_meV_per_atom": -2}, "notes_on_the_results": {"notes": ["Through its 4 to 6 As, each Na shares faces with 0 to 2 Na, 0 to 1 Ca and 0 to 1 Sn, edges with 0 to 2 Na, 2 to 4 Ca and 1 Sn, and corners with 9 to 12 Na (Na–As–Na 87 to 153°), 4 to 7 Ca and 1 to 2 Sn. Through its 6 As, Ca1 shares faces with 2 Na, 2 Ca and 1 Sn, edges with 4 Na, 1 Ca and 1 Sn, and corners with 12 Na, 4 Ca (Ca–As–Ca 115 to 138°) and 1 Sn. Through its 5 As, Ca2 shares a face with 1 Na, edges with 6 Na, 1 Ca and 2 Sn, and corners with 8 Na, 6 Ca (Ca–As–Ca 115 to 139°) and 1 Sn. Through its 4 As, Sn shares faces with 1 Na and 1 Ca, edges with 4 Na and 3 Ca, and corners with 7 Na and 2 Ca.", "The formation energy is relative to bcc Na, fcc Ca, grey Sn and grey As.", "The relaxed crystal is itself among the listed phases, one built by analogy with a form of Na₄Ca₂SnP₄.", "No moments survive from a start with parallel spins.", "The band gap is direct, at Γ.", "At its size, the gap in r²SCAN+rVV10 is typically 20 to 40% too narrow, by our tests, and can be under half the real one."], "on_the_method": {"known_error": "On compounds with a large volume per atom in our tests, it missed measured formation enthalpies by 0.06 eV per atom and volumes by 1.7% on average. Its competing phases and elements may have used any of our builds. Put on one zero, their energies agreed within 0.13 meV per atom in nine of ten, but about one magnetic run in fifty ended in another state."}}, "run_times": {"relaxation_and_ground_state": ["The learned potential PET-MAD, first guess at the structure, which DFT may not use (22 atoms): 13 s on 4 vCPUs (Intel Xeon).", "r²SCAN+rVV10 single point, 2 runs (22 atoms): 8 s (16 k-points, spin-polarised) and 31 s (80 k-points) on 16 vCPUs.", "r²SCAN+rVV10 single point (22 atoms, 24 k-points): 30 s on 4 vCPUs (Intel Xeon).", "r²SCAN+rVV10 relaxation (22 atoms, 36 k-points, 5 steps): 13 s on 16 vCPUs (AMD EPYC).", "r²SCAN+rVV10 single point with band energies, 2 runs (22 atoms, 48 k-points): 10 s (bands at 5 k-points) and 97 s (bands at 92 k-points) on 16 vCPUs.", "r²SCAN+rVV10+SOC single point with band energies (22 atoms, 24 k-points, bands at 10 k-points): 22 s on 16 vCPUs (AMD EPYC).", "Together these used 51 vCPU-minutes."]}}